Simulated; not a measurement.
{"formula": "Mg3Pd4Al2", "space_group": "P-3m1", "property": "Bader charges", "method": {"name": "r²SCAN, with Bader's analysis of the density", "program": "our DFT code", "known_error": "In our tests on over 100 crystals, our DFT code's and VASP's mean charges of an element differed by 0.01 e in the median, and by about 0.3 e at most, in perchlorates, where our DFT code's match a calculation with all the electrons."}, "notes": ["Sites are numbered by element in the order of the structure's list, and are given only where an element's atoms differ by 0.05 e or more.", "A Bader charge is not an oxidation state: in a salt it's usually smaller, and in an alloy it also counts how the atoms share the space.", "Our own script averages the atoms' charges, and gives any maximum of the density on a bond between two like atoms of a non-metal or metalloid to those atoms.", "Electrons between the atoms, as in an electride, count as an atom's unless the density has a maximum there."], "structure": {"cell": {"a": 4.374, "c": 8.36}, "sites": [["Mg", "1a", 0, 0, 0], ["Mg", "2d", "1/3", "2/3", 0.426], ["Pd", "2c", 0, 0, 0.3218], ["Pd", "2d", "1/3", "2/3", 0.1079], ["Al", "2d", "1/3", "2/3", 0.7916]], "relaxed_in": "r²SCAN", "starting_structure": "a calculated one from the Alexandria database"}, "values": {"mean_charges_e": {"Mg": 1.57, "Pd": -1.83, "Al": 1.31}, "charges_of_unlike_sites_e": {"Mg1": 1.61, "Mg2": 1.55, "Pd1": -2.04, "Pd2": -1.63}, "mean_basin_volumes_Å3": {"Mg": 5.6, "Pd": 25.4, "Al": 10.1}}, "ground_state": {"method": "r²SCAN", "program": "our DFT code", "energy_above_hull_meV_per_atom": 46, "magnetic_order": "none"}, "run_times": {"this_property": ["Our DFT code, r²SCAN single point with Bader charges (9 atoms, 726 k-points): 20 s on 4 vCPUs (AMD EPYC)."]}}